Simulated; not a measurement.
{"formula": "ScZrSn2", "space_group": "P2/c", "property": "Mössbauer parameters", "of": {"nucleus": "119Sn"}, "method": {"name": "r²SCAN", "program": "dft", "known_error": "In our tests its isomer shifts missed 27 measured ones by 0.12 mm/s on average, and its splittings were typically a quarter off, and too large for tin(II)."}, "notes": ["The parameters are for atoms at rest. Velocities are for the γ ray of 23.87 keV. The splitting has the sign of eQVzz, for the excited level's tabulated quadrupole moment Q of −132 mb (Stone, IAEA, INDC(NDS)-0833, 2021). A site's number counts its element's sites in the structure's order.", "The isomer shift is against CaSnO₃ or SnO₂, from the density at the nucleus by a straight line that is fitted to the measured shifts of 27 sites. How well it ranks similar crystals hasn't been tested.", "Spin–orbit coupling is left out, which can move the gradients at and beside Sn. In our tests it moved some heavy elements' by next to nothing, and Bi's in Bi₂Se₃ by over half.", "Where the asymmetry is near 1, the signs and Vzz's axis say little."], "structure": {"cell": {"a": 5.876, "b": 5.884, "c": 11.232, "beta": 105.37}, "sites": [["Sc", "4g", 0.1956, 0.1284, 0.1304], ["Zr", "4g", 0.3171, 0.3805, 0.8721], ["Sn", "4g", 0.1712, 0.3731, 0.6016], ["Sn", "4g", 0.3207, 0.1212, 0.3998]], "relaxed_in": "r²SCAN", "starting_structure": "a calculated one from the Alexandria database"}, "values": {"sites": {"Sn1": {"isomer_shift_mm_per_s": 1.83, "quadrupole_splitting_mm_per_s": 1.0, "Vzz_1e21_V_per_m2": 10.5, "asymmetry": 0.99}, "Sn2": {"isomer_shift_mm_per_s": 1.85, "quadrupole_splitting_mm_per_s": -1.06, "Vzz_1e21_V_per_m2": 11.4, "asymmetry": 0.87, "Vzz_axis": "towards a neighbouring Sc"}}, "mean_isomer_shift_mm_per_s": 1.84}, "ground_state": {"method": "r²SCAN", "program": "dft", "energy_above_hull_meV_per_atom": 55, "magnetic_order": "none"}, "notes_on_the_results": {"notes": ["At Sn1 the asymmetry is so near 1 that the quadrupole splitting and Vzz have no sign.", "By Löwdin's projections, Sn1's valence shell holds 1.37 s and 3.07 p electrons, of which the p orbital along the axis of Vzz holds 0.94 electrons, and the two across it 1.06 each on average; Sn2's valence shell holds 1.39 s and 3.12 p electrons, of which the p orbital along the axis of Vzz holds 0.96 electrons, and the two across it 1.08 each on average. These counts move charge from anions to cations, so they compare only between sites with like neighbours, and to about 0.03 electron. In our tests an imbalance of under 0.2 electron followed the gradient poorly. In a few test crystals an s electron was worth about +3.6 mm/s of shift, and a p electron −0.4."]}, "run_times": {"this_property": ["r²SCAN single point with electric field gradients, 2 runs (16 atoms): 36 s (270 k-points) and 54 s (528 k-points) on 16 vCPUs (Intel Xeon).", "r²SCAN single point (16 atoms, 270 k-points): 48 s on 16 vCPUs (Intel Xeon).", "Together these used 37 vCPU-minutes."]}}